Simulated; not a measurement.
{"formula": "Cs3Ce2US6", "space_group": "C2/m", "property": "magnetic ordering temperature, exchange couplings and magnons", "method": {"name": "r²SCAN+rVV10 fit to collinear orders' energies, with a classical Monte Carlo", "program": "The DFT code and UppASD 6.0.2", "known_error": "Our tests had too few crystals with such spins to give its error."}, "notes": ["These values belong to the calculated collinear order, which may well not be the real one, and another order would have others.", "Because of the f moments of Ce and U, none of the figures below is given as a value.", "The Curie–Weiss temperature is much rougher than an ordering temperature, and can have the wrong sign where couplings compete.", "The remaining notes are on the crystal's structure and ground state.", "r²SCAN leaves the 4f electron of trivalent Ce at the Fermi level, which can make an insulator a metal. A partly filled 4f shell has several states in r²SCAN, and a calculation can end in one that is up to 0.1 eV per atom above the lowest.", "A partly filled 5f shell has several states in r²SCAN, and a calculation can end in one that is up to 0.1 eV per atom above the lowest, with another gap and another ranking of the magnetic orders.", "The ground state's moments on uranium are the spins alone, without the orbital moments that spin–orbit coupling brings. The real moments on uranium, and their order, may be quite different, or they may vanish.", "r²SCAN puts the filled 5f levels of uranium too high and the empty ones too low, so the real gap may be much wider than r²SCAN's.", "r²SCAN+rVV10 can choose the wrong magnetic order, or give one to a crystal that really has none."], "caution": "Some of these results are doubtful; see the notes after them.", "values": {"curie_temperature_K": null}, "structure": {"cell": {"a": 7.34, "b": 12.716, "c": 8.393, "beta": 106.95}, "sites": [["Cs", "2a", 0, 0, 0], ["Cs", "4g", 0, 0.332, 0], ["Ce", "4h", 0, 0.1666, 0.5], ["U", "2d", 0, 0.5, 0.5], ["S", "4i", 0.2332, 0, 0.6876], ["S", "8j", 0.227, 0.3353, 0.6869]], "relaxed_in": "r²SCAN+rVV10", "starting_structure": "a calculated one from the Alexandria database"}, "ground_state": {"method": "r²SCAN+rVV10", "program": "dft", "energy_above_hull_meV_per_atom": 2, "magnetic_order": "ferromagnetic", "kind_of_order_is_decided_in_this_method": false}, "notes_on_the_results": {"notes": ["Those differ slightly, which adds to the error of any difference between the runs, and can by itself fail a check.", "The couplings are from the energies of collinear orders, with the relaxed crystal held. 16 runs were made, in cells of up to 24 atoms, of which 1 is left out, for moments that changed their sizes or directions. The k-meshes have 24 to 48 points.", "They are fitted to E = −Σ J e·e over pairs of unit vectors, so a positive J favours parallel spins. There are 8 couplings, out to 8.4 Å, which take in those of longer bonds. The fit has no separate term for 4 bonds within that reach, the shortest at 7.34 Å, so their couplings are either missing or taken in by others. The fit misses the energies by 0.02 meV per spin, where those energies span 26 meV per spin. The spins are Ce 1.0 and U 3.0 μB, by the orders' net moments. Spin–orbit coupling is left out, and the functional describes the f moments of Ce and U badly, so what follows may be far from the truth.", "The chief couplings in meV, each with the first atom's number of such neighbours: Ce–Ce +16.1 (1 at 4.24 Å), −8.5 (2 at 4.24 Å), −7.3 (2 at 7.34 Å), +3.4 (4 at 7.34 Å); Ce–U +3.4 (2 at 4.24 Å), +2.2 (1 at 4.24 Å), +0.02 (2 at 8.39 Å); U–U +2.1 (2 at 7.34 Å).", "All of one atom's couplings add up to: Ce +7.26, U +22.3 meV.", "Cooled in UppASD, the model ends in a spiral or canted state, 5.9 meV per spin below this order. That gain is 48.8% of the cooled state's energy. In that state the Ce–Ce pairs at 4.24 Å that are parallel in this order have a mean cosine of +0.38, and the Ce–Ce pairs at 7.34 Å that are parallel in this order have a mean cosine of −0.24.", "In a classical Monte Carlo (UppASD) the cooled state orders at 17 K, against 120 K in mean field. That state isn't the collinear order that was calculated. In one direction its order has next to no stiffness, since its layers or chains are hardly coupled or since couplings cancel, and a lone layer or chain of such spins never quite orders. So the Monte Carlo's figure is only an estimate: the temperature at which the order spreads across the finite sample that was simulated, or across one of its layers. Whether and where the real crystal orders would depend on its anisotropy and on quantum fluctuations, which are left out. The Curie–Weiss temperature is +50 K for these classical spins.", "The fit has strong couplings of opposite signs at about 7.3 Å. They may stand in for a longer bond that it lacks, in which case its ordering temperature and magnons may be far off.", "With the same couplings, quantum spins that all had one S would have mean-field and Curie–Weiss temperatures (S + 1)/S times as large as these classical ones. But the model's moments differ in size, and if the real spins do too, no such factor holds.", "The remaining notes are on the crystal's structure and ground state.", "The magnetic order is undecided, since the lowest states are too close to rank with confidence.", "The gap depends on the order: in r²SCAN+rVV10 and on the same k-points, another state, with opposed spins and no net moment, has a gap that is 0.15 eV wider."]}, "run_times": {"this_property": ["r²SCAN+rVV10 single point, 12 runs (spin-polarised): from 1.8 min (12 atoms, 48 k-points) to 17 min (24 atoms, 24 k-points) on 16 vCPUs (Intel Xeon), summing to 1.9 h.", "r²SCAN+rVV10 single point, 4 runs (24 atoms, 32 k-points, spin-polarised): 70 s to 3.1 min each on 16 vCPUs (Intel Xeon), summing to 8.1 min.", "UppASD, classical Heisenberg Monte Carlo temperature scan with the model's ground state (3 spins and 20 couplings per cell, supercells of some thousands of spins): 27 s on 16 vCPUs (Intel Xeon).", "Together these used 33 vCPU-hours."]}}